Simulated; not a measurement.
{"formula": "CsNiNp2S4", "space_group": "Cmcm", "property": "plasma frequency and Fermi velocity", "method": {"name": "r²SCAN", "program": "The DFT code and BoltzTraP2 26.3.1", "known_error": "In our tests on 28 metals, its plasma frequencies missed the measured ones by 13% in the median and were mostly too high, most of all in the magnets Fe and FeSn, at 1.7 and 2.6 times the measured."}, "notes": ["BoltzTraP2 interpolated the bands from 258 irreducible k-points. The sums over the Fermi surface are at 300 K, without spin–orbit coupling. The plasma frequency is Drude's, unscreened. All electrons are taken to have one mean free path λ, which isn't calculated. Correlations that make electrons heavier are left out.", "In reality an actinide's 5f bands are much changed by spin–orbit coupling and by correlation, which are left out, so these figures are only a rough guide wherever those bands reach the Fermi level.", "These are the figures of the magnetic order that is given, and can change much with that order.", "The remaining notes are on the crystal's structure and ground state.", "A partly filled 5f shell has several states in r²SCAN, and a calculation can end in one that is up to 0.1 eV per atom above the lowest, with another gap and another ranking of the magnetic orders. In our tests, r²SCAN's volumes for metals with moments on uranium, plutonium or americium ran from 6% too small to 15% too large.", "The ground state's moments on neptunium are the spins alone, without the orbital moments that spin–orbit coupling brings. The real moments on neptunium, and their order, may be quite different, and in many such metals they vanish.", "DFT can miss strong correlation in the 5f bands of neptunium, so the real states at the Fermi level may be quite different.", "Without a U, r²SCAN can turn an insulating sulfide or selenide with moments into a metal, as r²SCAN did GaV₄S₈ in our tests, though most such metals had no gap in HSE06 either.", "r²SCAN can give a metal moments that are too large, or that the real one lacks, and can choose the wrong order."], "structure": {"cell": {"a": 4.047, "b": 14.279, "c": 13.799}, "sites": [["Cs", "4c", 0, 0.0993, 0.25], ["Ni", "4c", 0, 0.8309, 0.25], ["Np", "8f", 0, 0.3646, 0.0582], ["S", "4a", 0, 0, 0], ["S", "4c", 0, 0.4063, 0.25], ["S", "8f", 0, 0.2569, 0.6111]], "relaxed_in": "r²SCAN", "starting_structure": "a calculated one from the Alexandria database"}, "values": {"plasma_frequency_eV": 1.16, "rms_fermi_velocity_1e5_m_per_s": 1.88, "resistivity_times_mean_free_path_1e-16_ohm_m2": 72.4, "lowest_plasma_frequency_eV": 0.3, "highest_plasma_frequency_eV": 1.52, "resistivity_times_mean_free_path_along_best_axis_1e-16_ohm_m2": 44.0, "resistivity_times_mean_free_path_along_worst_axis_1e-16_ohm_m2": 958, "spin_polarisation_of_current_percent": 100}, "ground_state": {"method": "r²SCAN", "program": "dft", "energy_above_hull_meV_per_atom": 18, "magnetic_order": "ferrimagnetic"}, "notes_on_the_results": {"notes": ["The plasma frequency is 1.52 eV along a, 1.28 along c and 0.30 along b, with a root mean square of 1.16.", "The resistivity times λ is 44.0 × 10⁻¹⁶ Ω m² along a, 56.6 along c and 958 along b, with a harmonic mean of 72.4.", "The mean plasma frequency is 1.16 eV for the majority spin and 0.00 eV for the minority spin, which add in squares. In these sums the two spins have 0.37 and 0.00 states per eV and atom. With one relaxation time, the current's spin polarisation is 100%, in favour of the majority spin."]}, "run_times": {"this_property": ["r²SCAN single point with band energies, 5 runs (16 atoms, 240 k-points, spin-polarised): from 2.1 min (bands at 124 k-points) to 3.4 min (bands at 320 k-points) on 16 vCPUs, summing to 14 min.", "BoltzTraP2, band interpolation and Boltzmann transport, 3 runs (16 atoms, 9 bands): from 3 s (50 irreducible k-points) to 4 s (258 irreducible k-points) on 4 vCPUs (AMD EPYC), summing to 10 s.", "Together these used 3.8 vCPU-hours."]}}